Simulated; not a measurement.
{"formula": "AgF2", "space_group": "Cmce", "property": "electric field gradients and quadrupole couplings", "method": {"name": "r²SCAN+rVV10", "program": "dft", "known_error": "In our tests on 74 crystals, none a known magnet or with a U, 83 quadrupole couplings lay typically 10% from the measured ones, but small ones can be far off, and in four salts with nearly degenerate d orbitals Fe's Mössbauer splittings were mostly 1.6 to 3 times too large."}, "notes": ["The gradients are for atoms at rest. Vzz is the tensor's principal value of largest size.", "The gradients are those of the magnetic state, whose order, uneven filling of the orbitals or slight distortion can give a site a gradient or an asymmetry that the structure's symmetry forbids. Where it makes a site's atoms differ, the largest is given.", "The remaining notes are on the crystal's structure and ground state.", "Without a U, the gap in r²SCAN+rVV10 of a compound with moments on an open d shell can be several times too narrow.", "r²SCAN+rVV10 can choose the wrong magnetic order, or give one to a crystal that really has none."], "values": {"sites": {"Ag": {"Vzz_1e21_V_per_m2": -12.6, "asymmetry": 0.11, "Vzz_axis": "at 87° to its shortest bond (to F)"}, "F": {"Vzz_1e21_V_per_m2": 14.0, "asymmetry": 0.38}}}, "structure": {"cell": {"a": 5.626, "b": 5.624, "c": 5.147}, "sites": [["Ag", "4a", 0, 0, 0], ["F", "8e", 0.25, 0.1529, 0.25]], "relaxed_in": "r²SCAN+rVV10", "starting_structure": "a calculated one from the Alexandria database"}, "ground_state": {"method": "r²SCAN+rVV10", "program": "dft", "energy_above_hull_meV_per_atom": 0, "magnetic_order": "antiferromagnetic"}, "notes_on_the_results": {"notes": ["Among the atoms of Ag, Vzz lies along 2 different directions.", "By Löwdin's projections, Ag's d orbitals hold 9.35 electrons, and dxy + dx²−y² − (dxz + dyz)/2 − dz² is −0.55, with z along the axis of Vzz. These counts move charge from anions to cations, so they compare only between sites with like neighbours, and to about 0.03 electron. A positive imbalance makes Vzz more positive, but uneven p orbitals, which aren't counted, often outweigh it.", "The remaining notes are on the crystal's structure and ground state.", "The crystal's relaxation began in space group Pbcn with 12 atoms in the primitive cell, and ended within 0.03 Å of the higher symmetry of space group Cmce."]}, "run_times": {"this_property": ["r²SCAN+rVV10 single point with electric field gradients (12 atoms, 240 k-points, spin-polarised): 20 s on 16 vCPUs (AMD EPYC).", "r²SCAN+rVV10 single point (12 atoms, 240 k-points, spin-polarised): 27 s on 16 vCPUs (AMD EPYC).", "Together these used 13 vCPU-minutes."]}}